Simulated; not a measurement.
{"step": "HCHO* → CH2* + O*", "face": "Rh(211)", "about": "Part of a network of reactions for the thermal atomic layer deposition of Rh on itself. The slab was cut from the crystal at rev-vdW-DF2's lattice (a = 3.811 Å), and is 8.4 Å thick, with its lowest 50% of atoms held. It has (111) terraces three atoms wide, between (100) steps. In rev-vdW-DF2's tests of this slab with Cl, CO and an adatom, a finer k-mesh than the energies' moved an energy of adsorption by up to 0.02 eV (1.3%), a wider cell (where the site was the same) by 0.006 eV (0.4%), and more held layers by 0.03 eV (1.7%), where the percentages are of those energies' mean size. The clean slab has no moment in rev-vdW-DF2, but r²SCAN+rVV10 has a magnetic state that is 2 meV an atom lower, which isn't used.", "method": "Plane-wave PAW DFT in our DFT code. rev-vdW-DF2 made the structures and vibrations, from starts that learned potentials proposed, and r²SCAN+rVV10, optB88-vdW and RPBE are single points on those structures. optB88-vdW is close kin to rev-vdW-DF2, so their agreement shows little, and RPBE has no dispersion, so it binds large fragments too weakly. A star marks what is adsorbed. Each fragment is alone in its cell on a clean face, where a film that grows is crowded and rough. Energies are electronic, with no zero-point energy unless they say so. The slab is Rh72, with its lowest 36 atoms held, in a cell of 1.07 nm² by 25 Å, with a dipole correction. Its k-mesh is 2×2 shifted for structures and 3×3 for energies, which are extrapolated from a Gaussian smearing of 0.2 eV. Each energy had a search for lower electronic states. rev-vdW-DF2's also tested for a magnet, and the other methods have spin only where it found one. Wavenumbers are with the slab held still, so by the reduced mass the stretch of a bond to one of its atoms is too low, by up to about half where that atom is much the lighter. Reactants and products are each at their lowest found, and apart, from runs that aren't among those timed here. Free molecules and solids were relaxed in rev-vdW-DF2 too, in cells and meshes of their own, and each method has one cutoff for them and the slab. Atoms count as bonded within 1.22 times the sum of their covalent radii plus 0.1 Å, and hollows of different stacking aren't told apart.", "search": "The learned potential PET-MAD began 18 scans and 40 guesses with the bonds half made, and refined the lowest, which it also tried at 24 other places. Another learned potential climbed from 32 copies of the lowest tops. DFT tried 2 of the lowest paths, and a lower one may exist. Moves between sites and conformers are taken to be faster than the step. One calculator jumped between all these structures, which is the likely cause of any warning on its trajectory's energy.", "known_errors": ["Against 15 barriers of small molecules on Ru, Rh, Ir and NiAl, derived from measurements (three are those of functionals that match molecular beams, one of them RPBE), the mean absolute error was 0.41 eV (46% of the mean size) in rev-vdW-DF2, 0.50 (55%) in r²SCAN+rVV10, 0.35 (39%) in optB88-vdW and 0.16 (18%) in RPBE. On average rev-vdW-DF2 put the 7 from the gas 0.56 eV (77%) too low, the 5 splittings on the surface 0.29 eV (31%) too low and the 3 recombinations 0.28 eV (22%) too high. In rev-vdW-DF2, 29 differences between them of over 0.2 eV (0.87 on average) were 58% off, and 86% had the right sign. So rev-vdW-DF2 missed our pass mark (0.2 eV and 25%, with differences under 50% off and 85% right in sign). RPBE met it. Trends between faces are barely tested. No measured case had a halogen, a precursor or a large ligand, or was on Mo or a silicide.", "A random 162 steps were searched again on PET-MAD alone, about three times as hard and from another seed. In rev-vdW-DF2 its top was over 0.1 eV lower (about 14% of a typical barrier) in 24, and that much higher in 11. Only 10 of the lower ones were converged saddles that lead to the products, and those were at most 0.5 eV lower.", "As a test of the program alone, VASP made r²SCAN+rVV10 single points on the same structures for 1099 steps of smaller fragments without spin. Its barriers differed from our DFT code's by a mean 0.004 eV (0.6% of their mean size), and by at most 0.03."], "outcome": "The top is a saddle that was converged on DFT's forces, with a negative curvature along its mode. DFT relaxations from its two sides gave the structures before and after it. Those could stop at 0.05 eV/Å, so either may be a shelf and no true minimum.", "top_above_the_reactants_eV": {"rev-vdW-DF2": 0.94, "r²SCAN+rVV10": 0.92, "optB88-vdW": 0.98, "RPBE": 1.25, "range": "0.33 eV, 32% of their mean size (0.06 eV without RPBE)"}, "top_above_the_free_molecule_eV": {"rev-vdW-DF2": -0.5, "r²SCAN+rVV10": -0.74, "optB88-vdW": -0.44, "RPBE": 0.41, "range": "1.15 eV, 220% of their mean size (0.30 eV without RPBE)", "signs": "differ, but only by RPBE's"}, "reaction_energy_eV": {"rev-vdW-DF2": -0.28, "r²SCAN+rVV10": -0.32, "optB88-vdW": -0.29, "RPBE": -0.28, "range": "0.04 eV, 14% of their mean size (0.04 eV without RPBE)", "signs": "agree"}, "rates": {"about": "By transition-state theory, at kT/h over the highest in free energy of the top and the two sides, with no tunnelling, diffusion or count of equivalent paths. Where two fragments meet, a constant is per site, and is to be multiplied by both coverages. The adsorbate's atoms vibrate harmonically on a rigid slab, with imaginary modes and those under 50 cm⁻¹ raised to that, which understates the entropy of what is loosely bound.", "°C": [200, 300, 400], "forward": {"rev-vdW-DF2_zero_point_change_to_the_top_eV": -0.06, "rev-vdW-DF2_prefactor_over_the_top_at_300_°C_per_s": "2.1e+12", "log10_rate_constant_per_s": {"rev-vdW-DF2": [3.0, 4.6, 5.8], "r²SCAN+rVV10": [3.2, 4.8, 6.0], "optB88-vdW": [2.5, 4.3, 5.5], "RPBE": [-0.3, 2.0, 3.5], "range": [3.5, 2.8, 2.5], "range_without_RPBE": [0.7, 0.5, 0.5]}}, "backward": {"rev-vdW-DF2_zero_point_change_to_the_top_eV": -0.01, "rev-vdW-DF2_prefactor_over_the_top_at_300_°C_per_s": "2.4e+12", "log10_rate_constant_per_s": {"rev-vdW-DF2": [-0.5, 1.7, 3.3], "r²SCAN+rVV10": [-0.7, 1.6, 3.2], "optB88-vdW": [-1.0, 1.4, 3.0], "RPBE": [-3.7, -0.9, 1.1], "range": [3.2, 2.6, 2.2], "range_without_RPBE": [0.5, 0.3, 0.3]}}, "from_the_gas": {"about": "Of an ideal gas that is trapped at every collision, and then either leaves or takes this step, on 15 sites a nm².", "collisions_per_site_and_s_at_10_Pa": [15000.0, 13000.0, 12000.0], "log10_chance_per_collision": {"rev-vdW-DF2": [0.0, -0.2, -0.5], "r²SCAN+rVV10": [0.0, 0.0, 0.0], "optB88-vdW": [-0.1, -0.4, -0.8], "RPBE": [-8.6, -7.8, -7.2], "range": [8.6, 7.8, 7.2], "range_without_RPBE": [0.1, 0.4, 0.8]}}}, "in_rev-vdW-DF2": {"apart": {"HCHO*": "C to 1 Rh; O to 1 Rh", "CH2*": "C to 2 Rh", "O*": "O to 2 Rh"}, "along_the_path": {"before": {"eV_against_the_top_on_the_structures_mesh": -0.73, "parting_C1–O4_Å": 1.39, "bonded": "C to 1 Rh; O to 2 Rh"}, "top": {"eV_against_the_top_on_the_structures_mesh": 0.0, "parting_C1–O4_Å": 1.97, "bonded": "C to 2 Rh; O to 2 Rh"}, "after": {"eV_against_the_top_on_the_structures_mesh": -1.0, "parting_C1–O4_Å": 3.37, "bonded": "C to 3 Rh; H to 1 Rh; O to 2 Rh"}}, "at_the_top": {"bonds_to_the_slab_Å": {"C1–Rh(s)": [2.0, 2.28], "O4–Rh(s)": [1.95, 1.98]}, "own_bonds_Å": {"C1–H2": 1.1, "C1–H3": 1.12}, "bader_charge_e": -0.72, "bader_charges_e": {"C1": -0.15, "H2": 0.07, "H3": 0.08, "O4": -0.72}, "work_function_eV": {"clean": 5.15, "with_it": 5.14}, "d_band_centre_of_the_bonded_atoms_when_clean_eV": -1.73, "largest_move_of_a_slab_atom_Å": 0.13, "wavenumbers_cm-1": "480i 195 199 343 456 486 597 732 917 1253 2730 3014", "structure_Å": "C1 0.00 0.00 0.60; H2 0.64 -0.43 1.39; H3 -0.53 0.92 0.95; O4 -1.62 -0.99 1.15; Rh(s) 0.20 -0.75 -1.24; Rh(s) 0.56 1.83 -0.64; Rh(s) -3.26 -0.72 0.08; Rh(s) -1.19 -2.56 0.07"}}, "notes": ["No barrier was sought between the gas and its adsorbed state."], "run_times": ["a search for a fragment's poses with the learned potential PET-MAD (76 atoms): 202 s on 16 vCPUs (Intel Xeon).", "a search for a step's saddles with the learned potential PET-MAD (76 atoms): 357 s on 16 vCPUs (AMD EPYC).", "rev-vdW-DF2 search for a saddle and its ends in our DFT code, with the learned potential PET-MAD choosing the steps (76 atoms): 833 s on 16 vCPUs (Intel Xeon).", "rev-vdW-DF2 relaxation of a slab in our DFT code (72 atoms): 34 s on 16 vCPUs (AMD EPYC).", "rev-vdW-DF2 single point on a slab in our DFT code, with a search for lower electronic states, 3 runs (72 to 76 atoms): 25 to 381 s each on 16 vCPUs (AMD EPYC).", "r²SCAN+rVV10 single point on a slab in our DFT code, with a search for lower electronic states, 2 runs (72 to 76 atoms): 122 to 938 s each on 16 vCPUs (AMD EPYC, Intel Xeon).", "optB88-vdW single point on a slab in our DFT code, with a search for lower electronic states, 2 runs (72 to 76 atoms): 38 to 52 s each on 16 vCPUs (AMD EPYC).", "RPBE single point on a slab in our DFT code, with a search for lower electronic states, 2 runs (72 to 76 atoms): 29 to 40 s each on 16 vCPUs (AMD EPYC).", "searches for saddles and their ends with a learned potential, and not DFT (76 atoms): 13 s on one shared H100.", "rev-vdW-DF2 force constants of an adsorbate by finite differences in our DFT code (76 atoms): 699 s on 16 vCPUs (Intel Xeon)."]}